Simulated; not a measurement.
{"formula": "CsRb2UF8", "space_group": "I-4m2", "property": "refractive index and optical absorption", "method": {"name": "r²SCAN+U by independent particles, moved to HSE06's gap, without excitons, local fields, phonons or spin–orbit coupling", "program": "dft", "known_error": "We have no test on magnets, and in our tests on 54 other crystals with direct gaps over 1.2 eV, it missed the refractive index measured below the gap by 3% on average."}, "notes": ["Spin–orbit coupling, which is left out, splits a partly filled f shell, and may change the gap and this spectrum markedly.", "The onsets share the error of HSE06's gap. We have no test on such magnets, and in our tests on four magnetic dioxides of actinides HSE06 missed the measured gap by 0.3 eV on average.", "The remaining notes are on the crystal's structure and ground state.", "The ground state's moments on uranium are the spins alone, without the orbital moments that spin–orbit coupling brings. The real moments on uranium, and their order, may be quite different, or they may vanish.", "In our tests on UO₂, CeO₂ and CeF₃, the gap in r²SCAN+U was about 1 to 3 eV too narrow (against the measured gaps in Chen and Kaltsoyannis, J. Phys. Chem. C 126, 11426, 2022; Lukens et al., Chemical Science, 2023; and Itoh et al., Journal of Luminescence, 2009).", "With spin–orbit coupling a gap in r²SCAN+U is usually too narrow, so it needn't be nearer the real one than the gap without.", "r²SCAN+U can choose the wrong magnetic order, or give one to a crystal that really has none."], "caution": "Some of these results are doubtful; see the notes after them.", "structure": {"cell": {"a": 6.201, "c": 12.645}, "sites": [["Cs", "2a", 0, 0, 0], ["Rb", "2b", 0, 0, 0.5], ["Rb", "2c", 0, 0.5, 0.25], ["U", "2d", 0, 0.5, 0.75], ["F", "16j", 0.2025, 0.2921, 0.6493]], "relaxed_in": "r²SCAN+U (U = 1 eV on uranium)", "starting_structure": "a calculated one from the Alexandria database"}, "values": {"refractive_index_at_long_wavelengths": 1.5, "electronic_permittivity": 2.26, "refractive_index_at_589_nm": 1.52, "birefringence_at_long_wavelengths": 0.009, "birefringence_at_589_nm": 0.01, "abbe_number": 53, "onset_of_direct_absorption_at_1_per_μm_eV": 5.66, "onset_above_band_gap_eV": 2.26, "onset_of_direct_absorption_at_10_per_μm_eV": 5.71, "direct_absorption_at_589_nm_per_μm": 0, "efficiency_of_an_ideal_solar_cell_0.5_μm_thick_by_direct_absorption_percent": 0.0}, "ground_state": {"method": "r²SCAN+U", "program": "dft", "energy_above_hull_meV_per_atom": 11, "magnetic_order": "ferromagnetic", "kind_of_order_is_decided_in_this_method": false}, "notes_on_the_results": {"notes": ["Every transition is moved up by 1.68 eV, which makes the least direct gap 3.40 eV, as in HSE06. That is also its band gap.", "The transition across r²SCAN+U's least direct gap, at Γ, is forbidden or nearly so: its Kane energy 2|p|²/m is under 0.01 eV. No transition at that point up to 3.0 eV higher has a mean Kane energy of 1 eV.", "Direct absorption that is under 1 per μm, but can still matter in a thick piece, begins at the least direct gap of 3.40 eV.", "Up to 10 eV, the mean ε₂, smoothed by 0.1 eV, has 5 peaks, of which the lowest in energy and the most prominent are 0.57 at 5.8 eV, 1.2 at 6.9 eV, 1.5 at 8.3 eV and 2.1 at 9.6 eV.", "In a magnet one shift for all transitions is crude, and those within an ion's own shell, which colour many such crystals, are missing. Its magnetic order, with its orbitals, has less symmetry than the given structure, and so adds to any difference between polarisations. Domains, or warmth, would average that part out. With uranium, spin–orbit coupling could lower the edge by anything from almost nothing to about 1.2 eV, and no value from this spectrum is corrected for that. If p, d or f levels of uranium form a band edge, spin–orbit coupling mixes them, which can brighten a weak or forbidden transition, though not one that parity forbids. r²SCAN+U misplaces the f levels of uranium, so the transitions from or to them are unreliable.", "The order of its spins splits polarisations that the given structure makes alike, so the spread of the onsets is unsure, and the birefringence may owe something to that order.", "The remaining notes are on the crystal's structure and ground state.", "The magnetic order is undecided, since the lowest states are too close to rank with confidence."]}, "run_times": {"this_property": ["HSE06 single point with band energies, 2 runs (12 atoms, 32 k-points, bands at 5 k-points, spin-polarised): 4.3 to 5.0 min each on 16 vCPUs (Intel Xeon).", "PBEsol+U single point, 2 runs (12 atoms, 16 k-points, spin-polarised): 12 to 13 s each on 4 vCPUs (Intel Xeon).", "PBEsol+U search for the lowest filling of the orbitals (12 atoms, 16 k-points, spin-polarised, light settings): 48 s on 4 vCPUs (Intel Xeon).", "r²SCAN+U single point with independent-particle optics, 2 runs (12 atoms, 144 k-points, spin-polarised): 2.5 min (1 k-point for the optics, 32 empty bands) and 45 min (59 empty bands, k·p interpolation between the k-points) on 4 vCPUs (Intel Xeon).", "Together these used 5.7 vCPU-hours."]}}